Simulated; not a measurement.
{"formula": "CuBS2", "space_group": "P2_1", "property": "Seebeck coefficient against doping and temperature", "of": {"carriers": "holes"}, "method": {"name": "Boltzmann equation at a constant relaxation time, on r²SCAN's bands with spin–orbit coupling", "program": "The DFT code and BoltzTraP2 26.3.1", "known_error": "In our only tests with gaps over 1 eV in r²SCAN, on three oxides and TiCoSb, whose gaps reach 2.2 eV, it fell short of all 14 measured coefficients, typically by a third."}, "notes": ["BoltzTraP2 interpolated the bands from 516 k-points that symmetry leaves distinct, and misses further points near the edges by about 1 meV.", "Each mass is that of one parabolic band with as many holes and the same conductivity or Seebeck coefficient. Those are of the holes alone, and count the undoped crystal's own among them.", "The values without an axis are for grains of all orientations side by side. In so low a symmetry the axes are the conductivity's principal ones, which are found anew at each doping and temperature.", "While one sign of carrier conducts, the coefficient depends on how the relaxation time changes with energy, and not on its length. The second set of values has scattering in proportion to the density of states, which in doped crystals missed measurements by more, nearly always falling short, and sometimes had the wrong sign.", "Doping only moves the Fermi level in the static crystal's bands, which is crude at 10²¹ per cm³. Phonon drag and polarons are left out, and whether the crystal can be so doped or so heated isn't calculated.", "The remaining notes are on the crystal's structure and ground state.", "r²SCAN puts Cu's and Ag's filled d levels too high, so such a compound's gap is typically 0.6 to 1.1 eV too narrow, and can close."], "caution": "Some of these results are doubtful; see the notes after them.", "values": {"net_doping_per_cm3": [1e+18, 1e+19, 1e+20, 1e+21], "seebeck_coefficient_microvolt_per_K": {"300 K": [668, 471, 279, 115], "600 K": [769, 570, 374, 188], "900 K": [458, 615, 423, 231]}, "seebeck_coefficient_with_scattering_by_density_of_states_microvolt_per_K": {"300 K": [581, 383, 197, 60], "600 K": [699, 501, 306, 137], "900 K": [83, 554, 372, 190]}, "seebeck_coefficient_by_axis_microvolt_per_K": {"best conducting": {"300 K": [661, 464, 276, 134], "600 K": [789, 591, 394, 208], "900 K": [400, 633, 442, 247]}, "second": {"300 K": [663, 465, 272, 103], "600 K": [755, 557, 360, 173], "900 K": [462, 601, 409, 217]}, "third": {"300 K": [688, 490, 293, 101], "600 K": [752, 553, 356, 166], "900 K": [594, 598, 403, 211]}}, "conductivity_over_relaxation_time_1e18_per_ohm_m_s": {"300 K": [0.016, 0.16, 1.5, 13], "600 K": [0.013, 0.13, 1.2, 11], "900 K": [0.016, 0.11, 1.1, 10]}, "conductivity_over_relaxation_time_by_axis_1e18_per_ohm_m_s": {"best conducting": {"300 K": [0.019, 0.19, 1.8, 16], "600 K": [0.016, 0.16, 1.6, 16], "900 K": [0.023, 0.16, 1.5, 15]}, "second": {"300 K": [0.017, 0.16, 1.6, 13], "600 K": [0.012, 0.12, 1.2, 11], "900 K": [0.014, 0.1, 0.98, 9.1]}, "third": {"300 K": [0.012, 0.12, 1.2, 10], "600 K": [0.0093, 0.093, 0.92, 8.0], "900 K": [0.0095, 0.074, 0.73, 6.7]}}, "undoped_seebeck_coefficient_microvolt_per_K": {"600 K": -377, "900 K": -262}, "undoped_seebeck_coefficient_with_scattering_by_density_of_states_microvolt_per_K": {"600 K": -726, "900 K": -542}, "undoped_seebeck_coefficient_by_axis_microvolt_per_K": {"best conducting": {"600 K": -521, "900 K": -350}, "second": {"600 K": -352, "900 K": -240}, "third": {"600 K": 42, "900 K": 23}}, "undoped_conductivity_over_relaxation_time_1e18_per_ohm_m_s": {"600 K": 0.00017, "900 K": 0.014}, "undoped_conductivity_over_relaxation_time_by_axis_1e18_per_ohm_m_s": {"best conducting": {"600 K": 0.00027, "900 K": 0.023}, "second": {"600 K": 0.00016, "900 K": 0.012}, "third": {"600 K": 8.2e-05, "900 K": 0.0061}}, "undoped_carriers_of_each_sign_per_cm3": {"600 K": 4400000000000000.0, "900 K": 3.9e+17}, "fermi_level_below_the_valence_band_top_eV": {"300 K": [-0.13, -0.07, -0.01, 0.08], "600 K": [-0.33, -0.21, -0.09, 0.05], "900 K": [-0.54, -0.37, -0.19, 0.0]}, "conductivity_mass_in_electron_masses": {"300 K": [1.8, 1.8, 1.8, 2.1], "600 K": [2.2, 2.2, 2.3, 2.5], "900 K": [2.6, 2.6, 2.6, 2.7]}, "seebeck_mass_in_electron_masses": {"300 K": [3.9, 3.9, 4.0, 4.3], "600 K": [4.2, 4.2, 4.2, 4.3], "900 K": [4.2, 4.2, 4.2, 4.2]}, "highest_power_factor_over_relaxation_time_1e10_W_per_m_K2_s": {"300 K": 19, "600 K": 40, "900 K": 55}, "doping_at_that_power_factor_per_cm3": {"300 K": 6e+20, "600 K": 1e+21, "900 K": 1e+21}, "seebeck_coefficient_at_that_power_factor_microvolt_per_K": {"300 K": 144, "600 K": 188, "900 K": 231}, "gap_of_these_bands_eV": 1.18}, "structure": {"cell": {"a": 3.927, "b": 4.74, "c": 6.786, "beta": 91.99}, "sites": [["Cu", "2a", 0.2232, 0, 0.1465], ["B", "2a", 0.0788, 0.1446, 0.63], ["S", "2a", 0.1968, 0.3287, 0.3977], ["S", "2a", 0.2686, 0.2554, 0.8613]], "relaxed_in": "r²SCAN", "starting_structure": "a calculated one from the Alexandria database"}, "ground_state": {"method": "r²SCAN", "program": "dft", "energy_above_hull_meV_per_atom": 68, "magnetic_order": "none"}, "notes_on_the_results": {"notes": ["The undoped crystal's own electrons and holes change the coefficient by 10 μV/K or more up to 10¹⁸ per cm³ at 900 K, and the second set's often at heavier doping and lower temperature too. Those values hang on the gap, and on giving electrons and holes the same relaxation time. r²SCAN usually makes a gap too narrow. HSE06 gives these bands a gap of 1.96 eV.", "The bands have a gap of 1.18 eV, against a gap of 1.20 eV without spin–orbit coupling.", "Within 0.3 eV of their top, the valence bands have maxima at a point near k = (0.04, 0.32, 0.1) (2 valleys, in one spin–orbit branch), at a point near k = (0.05, 0.32, 0.12) (4 valleys, in one spin–orbit branch, 0.02 eV lower), at the zone-boundary point k = (0, 0, 0.5) (one valley, 0.05 eV lower), at the zone-boundary point k = (0, 0, 0.5) (one valley, 0.13 eV lower) and further off at other points. Here k is in the reciprocal axes of the conventional cell. Valleys with a barrier of under 15 meV between them count as one. Where the coupling parts the spins, a valley that is named for a point may lie beside it.", "The undoped values hang on the gap, and the coefficient above all on the assumption that electrons and holes have the same relaxation time. At 600 K they hold only for a perfect crystal, since a real one's defects can outnumber so few carriers. At 600 K the coefficient can be tens of μV/K off, since the sums count no state over 18 kT from the Fermi level. At 300 K the gap is too wide for the sums to give them.", "The highest power factor is sought among the dopings of 10¹⁷ to 10²¹ per cm³ that give the coefficient the carriers' own sign, and leave the Fermi level within 0.5 eV of the gap. At 600 and 900 K it is still rising at one of those limits.", "The remaining notes are on the crystal's structure and ground state.", "The crystal lies 68 meV per atom above another structure of this formula, one from the Materials Project in space group I-42d."]}, "run_times": {"this_property": ["r²SCAN+SOC single point with band energies, 3 runs (8 atoms, 72 k-points): from 14 s (bands at 87 k-points) to 30 s (bands at 249 k-points) on 16 vCPUs (AMD EPYC), summing to 69 s.", "BoltzTraP2, band interpolation and Boltzmann transport (8 atoms, 14 bands, 516 irreducible k-points): 8 s on 4 vCPUs (AMD EPYC).", "BoltzTraP2, band interpolation and search for valleys (8 atoms, 14 bands, 516 irreducible k-points): 5 s on 4 vCPUs (AMD EPYC).", "Together these used 19 vCPU-minutes."]}}